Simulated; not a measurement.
{"formula": "YAg4In", "space_group": "F-43m", "property": "Bader charges", "method": {"name": "r²SCAN, with Bader's analysis of the density", "program": "our DFT code", "known_error": "In our tests on over 100 crystals, our DFT code's and VASP's mean charges of an element differed by 0.01 e in the median, and by about 0.3 e at most, in perchlorates, where our DFT code's match a calculation with all the electrons."}, "notes": ["A Bader charge is not an oxidation state: in a salt it's usually smaller, and in an alloy it also counts how the atoms share the space.", "Our own script averages the atoms' charges, and gives any maximum of the density on a bond between two like atoms of a non-metal or metalloid to those atoms.", "Electrons between the atoms, as in an electride, count as an atom's unless the density has a maximum there."], "structure": {"cell": {"a": 7.831}, "sites": [["Y", "4a", 0, 0, 0], ["Ag", "16e", 0.625, 0.625, 0.625], ["In", "4c", 0.25, 0.25, 0.25]], "relaxed_in": "r²SCAN", "starting_structure": "a calculated one from the Alexandria database"}, "values": {"mean_charges_e": {"Y": 1.71, "Ag": -0.38, "In": -0.19}, "mean_basin_volumes_Å3": {"Y": 16.6, "Ag": 19.6, "In": 25.0}}, "ground_state": {"method": "r²SCAN", "program": "our DFT code", "energy_above_hull_meV_per_atom": 20, "magnetic_order": "none"}, "run_times": {"this_property": ["Our DFT code, r²SCAN single point with Bader charges (6 atoms, 9×9×9 k-mesh): 11 s on 4 vCPUs (AMD EPYC)."]}}